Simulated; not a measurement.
{"film": "amorphous Ga–Sn–Zn oxide (Ga:Sn:Zn = 1:2:4)", "defect": "one added H", "series": "Added H atoms in amorphous Ga–Sn–Zn oxide (Ga:Sn:Zn = 1:2:4), from site to site", "method": "Plane-wave PAW DFT in our DFT code, at the one k-point (¼, ¼, ¼) and at the film's own fixed lattice. r²SCAN found the structures, with the middle of a smooth cutoff at 330 eV in the searches and then at 540 eV. HSE06, DD-PBE0 and HISS are single points at those structures, at 510 eV. DD-PBE0 has 1/ε∞ = 0.275 of exact exchange, by the film's calculated ε∞, and HISS is a double range-separated hybrid. An even number of electrons was relaxed without spin, and then tested for a lower magnetic state in r²SCAN, but in the hybrids only at saddles with a narrow gap. \"HSE06, relaxed\" is no single point, but has each structure converged again in HSE06. At each charge DFT relaxed starting structures about the site, and for a full shell that stayed there a learned potential proposed more. The lowest form at the site was taken, which needn't be the lowest in the cell. Where hops were searched, it then settled, step by step, into any lower minimum that it reaches with its electrons kept, either over less than 0.2 eV or, if that minimum is no hop away, by a way no higher than its lowest hop. Values are for the settled form unless they say otherwise. H was searched throughout one sphere, of radius 3.5 Å about an O, so its forms lie at different places. At +1 it's a hydroxyl. At −1 it was searched as H⁻ on metal, and separately as a hydroxyl beside two electrons that metals trap within 4.2 Å of the H, and a level takes the lower of those in each method unless it says otherwise. That second search mostly began by drawing two metals together as the O between them made way, or by making room for a lone pair on any Sn, Sb or Ge. It had no learned potential, hops or settling, so how fast its form arises is unknown, and charge 0 wasn't started from it. A formation energy has the Fermi level at the conduction edge, counts O from ½O₂ and H from ½H₂ at rest, and has Kumagai and Oba's correction for a charge's images. A level (q/q′) is the Fermi level at which those charges tie. Levels are counted from the same method's conduction edge in the perfect cell, with its atoms at rest, so a negative one is in the gap and a positive one in the band. That edge is at Γ, from a 2×2×2 mesh. Electrons that spread over more than a quarter of the atoms are the band's, and give no value. Atoms' shares and charges, lengths and harmonic wavenumbers are r²SCAN's. A free energy adds the ideal gas and three modes for each atom that comes or goes, and no other change in the film's vibrations or edges. To see whether the glass itself had relaxed, each full shell's form was undone, with any missing O put back in the best of up to 25 holes. A form one hop away wasn't, and may include such a gain. It's the end of one of the lowest few hops, and others may end lower. A metal counts as bonded to O and to H within 2.35 and 2.2 Å for Ga, 2.6 and 2.35 Å for Sn and 2.5 and 2.25 Å for Zn. A bond to O is broken or made if it passes that by 0.15 Å on both sides. Coordinates are in Å from the O, the vacant site, the H or the middle of two H.", "film's_making": "The film is modelled by 6 cubic and periodic cells of 165 atoms, with no surface and no hydrogen of their own. They're fully oxidised (Ga at +3, Sn at +4, Zn at +2), so no cation dopes them, and they have no carriers. A learned potential cooled each from a melt, at 30 K/ps from 1,900 to 700 K, at no pressure. Its cations began mixed at random, and cells so small can't show whether they would separate. r²SCAN relaxed the cells to zero pressure, though a cube keeps a shear stress, mostly of 1 to 2 GPa, and aged them: it put a vacancy (neutral, and +2) or a proton at each O, or a hydride beside each metal atom, relaxed, undid that and relaxed again, and kept forms that were over 0.04 eV lower with no O–O or metal–metal bond. A wider search can still find lower ones. A sputtered or ALD film isn't made so, and its structure may differ.", "known_errors": "A random sample of defects was repeated, across some tens of amorphous oxides of In or Sn with various other cations. At the same structures, 34 r²SCAN levels differed in VASP by 0.03 eV, and 70 formation energies by 0.05 (root mean squares; 2 and 4% of the gap). From each method's conduction edge, 136 levels lay on average 0.53 eV higher in r²SCAN than in the RPA with G₀W₀'s edge, and 0.38 higher in HSE06 (20 and 14% of G₀W₀'s gap). DD-PBE0's and HISS's differed from the RPA's by 2 and 4% of it (root mean squares), though their gaps are 19 and 23% wider. None of those was a one-electron level, or that of a hydroxyl's own search. At 16 sites in ten oxides with other cations than In, Ga and Zn, about 50% more starts were added to r²SCAN's search for a hydroxyl at −1. Fourteen kept their energy within 0.05 eV. One came out 0.09 eV higher, and one 0.74 lower, which lowers its level by about a third of r²SCAN's gap. The following tests are of the same methods in amorphous In–Ga–Zn oxides. At 34 sites r²SCAN's search was repeated with twice the effort and another seed. Of their 60 forms, 49 kept their energy within 0.05 eV. Seven came out lower, by up to 0.4 eV (about 30% of r²SCAN's gap), and four higher, by up to 0.75. Forms in five compositions were relaxed again in cells eight times as large, in r²SCAN at the lower cutoff and with no new search. Some bare vacancies then gave their electrons to the band, and fell by 0.4 to 1.5 eV (30% of r²SCAN's gap or more), so the small cell can hold forms that a film wouldn't. They were all three neutral ones whose filled level lay within 0.3 eV of the conduction edge, three of 13 from there to 0.7, and seven of nine at +1 within 0.6, but none of 13 deeper forms. With electrons kept at the defect, 39 levels moved by 0.05 eV (root mean square; 4% of that gap), and 81 formation energies by 0.06, but 20 others, in which more than five atoms move over 0.5 Å, by 0.18 (15%). Those tests were made before the hydroxyl was searched at −1. With about twice the starts its energy stayed within 0.05 eV at 17 of 24 sites, fell at six, by up to 0.3 eV (about 25% of r²SCAN's gap), and rose at one, by 0.4. A site then also starts from the whole cell's other minima, which lowered about one in eight, by a median of 0.3 eV and up to 1.2. Others may be missed by as much. In cells eight times as large, 20 forms with two electrons trapped beside one H were relaxed again too. Five of the nine whose filled level lay over r²SCAN's conduction edge or within 0.3 eV of it gave them to the band, but none of 11 deeper ones. With their electrons kept, their levels moved by 0.05 eV (root mean square; 3% of r²SCAN's gap). With the hydroxyl, 13 r²SCAN levels differed in VASP by 0.02 eV (2% of the gap), and 11 lay on average 0.57 eV over the RPA's, HSE06's 0.36 over, DD-PBE0's 0.04 under and HISS's 0.06 over (19, 12, 1 and 2% of G₀W₀'s gap). The correction for images puts its whole charge at the H, which by a model of two point charges lowers its level by about 0.02 eV.", "lab_check": "Nothing that this method gives for defects in this film has been checked against measurements. Against six measured amorphous oxides with Sn or Mg, HSE06's gaps were on average 31% too narrow, and HISS's and DD-PBE0's 12 and 15% off (root mean squares). What follows is of the same method in oxides of In, Ga and Zn alone. We found no measured thermodynamic level or formation energy of this defect in an amorphous film, so those and their trends with composition are unchecked. r²SCAN and HSE06 make H a shallow donor in crystalline ZnO, In₂O₃ and β-Ga₂O₃, as H or muonium is observed to be, while DD-PBE0 and HISS put its (+1/−1) level 0.3 eV under β-Ga₂O₃'s conduction edge. In dense amorphous InGaZnO₄ each method makes the lowest H⁺ stabler than the lowest H⁻ up to the conduction edge, in all eight cells, and in HSE06 no neutral atom was stable at any of 58 sites, as measured carriers and muons imply. A hydroxyl beside two trapped electrons, which was searched after that check, is stabler than the cell's lowest H⁺ at the edge in one of them in DD-PBE0 and HISS, and in none in r²SCAN or HSE06. With no bar set, H⁻'s filled level there (at the 50 or so sites where it stood out from the valence band) was on average 27% shallower in HSE06 than a measured state that grows with H but may be OH's, and 3 to 6% deeper in HISS and DD-PBE0. Five of hydrogen's harmonic wavenumbers in crystalline ZnO and In₂O₃ were 5.3% from measured ones in r²SCAN (root mean square, with the stretches' anharmonicity taken out), which just misses our bar of 5%. HSE06's gap of amorphous InGaZnO₄ is 21% under measured ones, and DD-PBE0's and HISS's are 8 to 9% over.", "cell": {"atoms": "Ga10 Sn20 Zn40 O95", "side_Å": 12.68, "film's_density_g/cm³": 5.86}, "site": "cell 6, site 151, an O that was chosen at random, apart from its cell's others", "cell's_gap_eV": {"r²SCAN": 1.36, "HSE06": 2.51, "DD-PBE0": 3.46, "HISS": 3.43, "HSE06, relaxed": 2.58}, "calculated_static_permittivity_in_the_correction": 13.1, "charges": [{"charge": "+1", "starting_structures": "59, of which 6 went to another place or bonding", "hydrogen_is": "a hydroxyl", "hydrogen": [{"nearest_O_Å": 0.975, "next_O_Å": 1.87, "between_those_O_Å": 2.73, "nearest_O's_metals": "Zn at 1.97 Å (4 O), Sn at 2.07 Å (6 O)", "Bader_charge_e": 0.61}], "from_the_chosen_site_Å": 3.37, "film's_change": {"furthest_move": "Zn by 1.21 Å", "move_over_0.5_Å": "2 Zn", "bonds_broken": "2 Zn–O", "bonds_made": "2 Zn–O"}, "atoms_within_3.5_Å_xyz": "H 0.00 0.00 0.00; O -0.79 -0.35 -0.45; O 0.76 1.50 0.82; Zn -0.74 0.16 -2.35; Sn -0.74 1.50 2.12; Sn -1.43 -2.32 -0.41; Zn 2.39 0.60 1.34; O 2.17 -1.28 -1.36; O -1.99 -0.11 2.22; Zn 0.94 2.84 -0.53; O -0.16 -2.80 1.17; O 0.09 1.97 -2.32; Zn 1.82 -2.48 0.27; O 2.16 -1.30 1.80; Zn 0.41 -1.58 2.72; O -2.13 2.41 1.07; O 0.26 0.22 3.42; O -2.01 -1.60 -2.33", "H's_wavenumbers_cm⁻¹": [3519, 963, 661], "formation_energy_eV": {"r²SCAN": -0.92, "HSE06": -0.82, "DD-PBE0": -0.43, "HISS": -0.47, "HSE06, relaxed": -0.76}, "of_which_the_images'_correction_in_r²SCAN_eV": 0.1}, {"charge": "0", "searched_without": "any start from the hydroxyl beside trapped electrons, which with one electron may be a form too, and the lowest", "starting_structures": "2, of which 1 gave electrons to the conduction band", "hydrogen_is": "H on metal", "hydrogen": [{"nearest_O_Å": 2.41, "its_metals": "Zn at 1.74 Å (4 O)", "Bader_charge_e": -0.12}], "from_the_chosen_site_Å": 3.5, "film's_change": {"furthest_move": "O by 0.82 Å", "move_over_0.5_Å": "2 O, 1 Sn and 1 Zn", "bonds_broken": "2 Sn–O and 1 Zn–O", "bonds_made": "2 Sn–O"}, "formation_energy_eV": {"r²SCAN": 2.14, "HSE06": 2.47, "DD-PBE0": 2.48, "HISS": 2.53, "HSE06, relaxed": 2.44}}, {"charge": "−1", "searched_as": "H⁻ on metal", "starting_structures": "45, of which 13 gave electrons to the conduction band and 3 went to another place or bonding", "hydrogen_is": "H on metal", "hydrogen": [{"nearest_O_Å": 2.387, "its_metals": "Zn at 1.73 Å (3 O), Sn at 1.86 Å (4 O)", "Bader_charge_e": -0.39}], "from_the_chosen_site_Å": 4.54, "film's_change": {"furthest_move": "O by 1.25 Å", "move_over_0.5_Å": "3 O, 1 Sn and 3 Zn", "bonds_broken": "2 Sn–O and 4 Zn–O", "bonds_made": "1 Sn–O and 2 Zn–O"}, "atoms_within_3.5_Å_xyz": "H 0.00 0.00 0.00; Zn 0.97 1.04 -0.98; Sn -0.11 0.64 1.74; O 0.56 2.24 0.60; O -1.92 -1.18 0.81; O 0.69 -1.02 2.44; O 1.30 -0.37 -2.40; O 2.46 -1.36 0.10; Ga -0.18 -1.45 -2.46; O -0.03 -2.69 -1.17; O -2.67 1.37 -0.69; Zn -1.15 -2.95 0.40; O -2.01 1.26 2.16; Zn 2.61 -0.77 1.82; O -1.93 -0.72 -2.59; Sn -3.23 -0.54 -0.77", "H's_wavenumbers_cm⁻¹": [1362, 1276, 569], "highest_filled_Kohn–Sham_level_with_over_8%_on_H,_where_near_or_over_the_valence_edge_eV": {"HSE06": -2.12, "DD-PBE0": -3.05, "HISS": -3.01, "HSE06, relaxed": -2.19}, "formation_energy_eV": {"r²SCAN": 0.96, "HSE06": 0.76, "DD-PBE0": 0.32, "HISS": 0.18, "HSE06, relaxed": 0.72}, "of_which_the_images'_correction_in_r²SCAN_eV": 0.1}, {"charge": "−1", "searched_as": "a hydroxyl beside two trapped electrons", "starting_structures": "100, of which 49 gave electrons to the conduction band, 18 went to another place or bonding and 4 trapped their charge elsewhere in the film", "hydrogen_is": "a hydroxyl", "hydrogen": [{"nearest_O_Å": 0.966, "next_O_Å": 2.28, "between_those_O_Å": 2.77, "nearest_O's_metals": "Ga at 1.98 Å (5 O), Zn at 1.99 Å (4 O)", "Bader_charge_e": 0.55}], "trapped_electrons": {"of_the_highest_filled_level": "Sn with 3 O has 31% (and gains 1.08 e)"}, "from_the_chosen_site_Å": 3.16, "film's_change": {"furthest_move": "O by 1.68 Å", "move_over_0.5_Å": "8 O, 2 Zn and 1 Sn", "bonds_broken": "5 Sn–O and 3 Zn–O", "bonds_made": "2 Sn–O and 3 Zn–O"}, "atoms_within_3.5_Å_xyz": "H 0.00 0.00 0.00; O 0.03 -0.17 -0.95; Zn 1.90 -0.85 -0.94; O 2.03 -0.44 0.95; O -0.68 2.29 -0.17; Ga -1.08 1.27 -1.73; O -0.52 0.02 2.39; Zn -1.35 1.47 1.47; Sn 0.92 -1.36 2.40; Sn -2.15 -2.36 -0.60; O -0.40 -2.85 1.73; O -2.98 0.88 -1.33; Zn 0.93 3.14 -0.89; O -0.68 0.45 -3.36", "H's_wavenumbers_cm⁻¹": [3712, 1070, 500], "trapped_electrons'_Kohn–Sham_level_eV": {"r²SCAN": -0.67, "HSE06": -1.39, "DD-PBE0": -2.25, "HISS": -1.98, "HSE06, relaxed": -1.42}, "formation_energy_eV": {"r²SCAN": 0.34, "HSE06": 0.08, "DD-PBE0": -0.34, "HISS": -0.38, "HSE06, relaxed": 0.04}, "of_which_the_images'_correction_in_r²SCAN_eV": 0.06, "relaxed_at_+1,_in_r²SCAN_at_the_lower_cutoff": {"over_the_form_given_at_+1_eV": 0.4, "film's_furthest_atom_from_its_first_place_Å": 0.94}}], "level_(+1/−1)_from_the_conduction_edge_eV": {"r²SCAN": 0.63, "HSE06": 0.45, "DD-PBE0": 0.05, "HISS": 0.05, "HSE06, relaxed": 0.4}, "that_level_with_each_form_at_−1_eV": {"searched as H⁻ on metal": {"r²SCAN": 0.94, "HSE06": 0.79, "DD-PBE0": 0.38, "HISS": 0.33, "HSE06, relaxed": 0.74}, "searched as a hydroxyl beside two trapped electrons": {"r²SCAN": 0.63, "HSE06": 0.45, "DD-PBE0": 0.05, "HISS": 0.05, "HSE06, relaxed": 0.4}}, "stable_charge_at_the_conduction_edge,_before_any_hop": {"r²SCAN": "+1", "HSE06": "+1", "DD-PBE0": "+1", "HISS": "+1", "HSE06, relaxed": "+1"}, "those_methods_agree_on_it": true, "notes": ["In the first form at −1, it settled outside the places or the bonding that were searched, and the values are for where it went.", "In the first form at −1, the film doesn't go back once the defect is undone, but in r²SCAN stays 0.06 eV over where it began.", "In the second form at −1, a start whose charge was trapped further off, and so doesn't count as this defect's, lay 0.2 eV lower in the search.", "In the second form at −1, the film doesn't go back once the defect is undone, but in r²SCAN stays 0.06 eV over where it began."], "note_on_the_runs": "A run of rough relaxations has up to four, with the time of all and the steps of the longest.", "run_times": ["rough r²SCAN relaxations of a search, in our DFT code, 64 runs (165 to 166 atoms): 50 to 1,674 s each on 4 vCPUs (AMD EPYC, Intel Xeon).", "relaxations with a learned potential, and not DFT, 2 runs (166 atoms): 5 s each on one shared H100.", "r²SCAN relaxation and single point, in our DFT code, 8 runs (165 to 166 atoms): 180 to 365 s each on 8 vCPUs (AMD EPYC, Intel Xeon).", "single points in HSE06, DD-PBE0, HISS, with the search for lower states, in our DFT code, 4 runs (166 atoms): 39 to 85 s each on one H100.", "HSE06 relaxation and single point, in our DFT code, 4 runs (166 atoms): 23 to 45 s each on one H100.", "r²SCAN force constants by finite differences, in our DFT code, 3 runs (166 atoms): 329 to 374 s each on 8 vCPUs (AMD EPYC, Intel Xeon).", "the molecule H₂ in each method, in our DFT code (2 atoms): 149 s on 8 vCPUs (AMD EPYC).", "single points in HSE06, DD-PBE0, HISS, with the search for lower states, in our DFT code (165 atoms): 606 s on 16 vCPUs (AMD EPYC).", "HSE06 relaxation and single point, in our DFT code (165 atoms): 694 s on 16 vCPUs (AMD EPYC).", "single points in r²SCAN, HSE06, DD-PBE0, HISS, with the search for lower states, in our DFT code (165 atoms): 2,786 s on 32 vCPUs (AMD EPYC).", "single points in HSE06, with the search for lower states, in our DFT code (165 atoms): 42 s on one H100."]}